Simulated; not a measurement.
{"material": "amorphous Hf₀.₉Sr₀.₁O₁.₉ on monolayer MoS₂", "family": "amorphous insulators on monolayer channels", "design": {"channel": "MoS2", "host": "Hf", "guest": "Sr", "share": 0.1, "nitrogen": 0}, "what": "one periodic stack of amorphous Hf₀.₉Sr₀.₁O₁.₉ and monolayer MoS₂, with two interfaces", "formula": "Hf34Mo12Sr4H8O76S24", "method": "A stack is periodic, with one perfect trigonal prismatic sheet of 12 formula units between the two faces of a film of the insulator. The film was melted and quenched alone by the learned potential PET-MAD, with every mass set to 25 u, and four hydrogens on each face, which extra anions balance (two H₂O in an oxide). Restraints kept it within 21 Å, the anions apart, and each hydrogen on an anion near its face. That potential, with D3's dispersion, laid the sheet on the film and set the stack's height. Then r²SCAN+rVV10 relaxed its atoms for up to about eight steps at Γ, and r²SCAN at one other k-point lined up the sheet and the film's middle by the potentials at their atoms. The insulator's edges are medians over 6 cells of the glass alone, which PET-MAD quenched and r²SCAN relaxed. They are from PBE0 with 1/ε∞ of exact exchange, in one snapshot of PET-MAD's zero-point and 300 K vibrations. The sheet is cut from the 2H crystal, as r²SCAN+rVV10 relaxes that. Its edges are the free sheet's in HSE06, each moved as spin–orbit coupling moves r²SCAN's. The code is our DFT code, but for the crystal, the spin–orbit shifts and the glass's ε∞, which are VASP's.", "check_against_measurements": {"summary": "This method failed its check, against 20 barriers for holes by photoemission on MoS₂ and WS₂ of one or more layers. A change of insulator was 1.31 eV off (root mean square), where 0.5 was allowed and predicting no change gives 1.28. The values were 1.0 eV off, and the worst, one each of TiO₂ and ZnO, 2.5 eV. Three changes of channel on silica were 0.95 eV off, against 0.57. Six conduction edges by internal photoemission were from 0.4 eV too low to 1.4 eV too high. These figures are from before hydrogen was tethered to the anions in the melt. The channel's gap, which the barrier for electrons subtracts, is unchecked, as are the density, the permittivity and the bonds.", "properties": {}}, "caveats": ["The barriers rest on the dipoles of the film's faces, which the potential and the assumed amount of hydrogen set, and the standard errors leave that out. The potential feels no long-range field, and nothing keeps a film unpolarised. So a stack's barriers are for the film's middle, between faces whose own can differ by 2 eV. An insulator that is grown on a sheet may meet it quite differently, and its screening of the sheet's gap isn't included.", "A stack has a gap if r²SCAN gives it over 0.3 eV at its one k-point. The others are averaged in, and the mean is unsound if they are the majority.", "By our own rule, a cell is partly crystallised if its cations' strongest Bragg peak is over half a perfect crystal's. Glassy ones have 0.15 to 0.4 of it, and some lie between.", "The hybrid's gaps of these glasses can miss those of real films by about 2 eV either way. Silica's is 9.9 eV against a measured 8.9 (Afanas'ev and Stesmans, 2000).", "The quick quench leaves defects in some films, such as molecules of water, or silicon with under four anions."], "against_photoemission": "This very pair wasn't compared. In the check's HfO₂ on multilayer MoS₂, the barrier for holes is 0.19 eV above the median of 2 series of measurements (whose values span 0.2 eV). This design may miss by another amount.", "this_stack": {"electron_barrier_ev": 3.179, "hole_barrier_ev": 0.863, "r2scan_gap_at_one_k_point_ev": 1.83}, "mean_of_all_stacks": {"electron_barrier_ev": 2.773, "hole_barrier_ev": 1.268, "percent_with_a_gap": 100.0}, "partly_crystallised": false, "strongest_bragg_peak_of_the_cations": 0.247, "closest_pair_across_without_hydrogen": {"atoms": "S–O", "angstrom": 3.0}, "hydrogens_on_no_anion": 0, "oxygens_with_two_or_more_hydrogens": 1, "quench_ps": 14.7, "structure_from_learned_potential": {"lattice_angstrom": [[11.0, 0.0, 0.0], [-5.5, 9.526, 0.0], [0.0, 0.0, 23.975]], "sites_fractional": [["Mo", 0.1621, 0.6725, 0.0587], ["S", 0.8279, 0.3375, 0.9946], ["S", 0.8281, 0.3369, 0.1246], ["Mo", 0.3284, 0.0031, 0.0588], ["S", 0.9945, 0.671, 0.9945], ["S", 0.9961, 0.6709, 0.1246], ["Mo", 0.1617, 0.1711, 0.0586], ["S", 0.8286, 0.8357, 0.9967], ["S", 0.8283, 0.8369, 0.125], ["Mo", 0.3284, 0.5045, 0.0584], ["S", 0.9927, 0.1703, 0.9953], ["S", 0.996, 0.1718, 0.1242], ["Mo", 0.4944, 0.8373, 0.0593], ["S", 0.1606, 0.5044, 0.9938], ["S", 0.1619, 0.506, 0.1228], ["Mo", 0.4955, 0.3374, 0.0587], ["S", 0.1604, 0.0024, 0.9944], ["S", 0.1617, 0.005, 0.1229], ["Mo", 0.6608, 0.67, 0.0603], ["S", 0.3286, 0.3381, 0.9934], ["S", 0.3285, 0.3378, 0.1232], ["Mo", 0.8274, 0.0033, 0.0603], ["S", 0.4964, 0.672, 0.9945], ["S", 0.4932, 0.6702, 0.1242], ["Mo", 0.6624, 0.1707, 0.0595], ["S", 0.3291, 0.8374, 0.9936], ["S", 0.3284, 0.8382, 0.1241], ["Mo", 0.8293, 0.5041, 0.0599], ["S", 0.4964, 0.1699, 0.9946], ["S", 0.4952, 0.1712, 0.1237], ["Mo", 0.9953, 0.836, 0.0599], ["S", 0.6644, 0.5064, 0.9953], ["S", 0.6608, 0.5027, 0.1247], ["Mo", 0.9939, 0.3377, 0.0594], ["S", 0.6616, 0.0035, 0.995], ["S", 0.6606, 0.004, 0.1246], ["O", 0.2123, 0.0954, 0.6638], ["O", 0.1351, 0.1749, 0.8795], ["Hf", 0.2136, 0.1124, 0.3129], ["O", 0.3622, 0.1246, 0.3665], ["O", 0.3227, 0.7671, 0.275], ["Hf", 0.4032, 0.5516, 0.7482], ["O", 0.1974, 0.4473, 0.708], ["Hf", 0.5044, 0.7826, 0.623], ["O", 0.6713, 0.3103, 0.3576], ["O", 0.7077, 0.8042, 0.5846], ["Hf", 0.1613, 0.6119, 0.686], ["O", 0.1829, 0.6892, 0.8516], ["Hf", 0.061, 0.3054, 0.2991], ["O", 0.0596, 0.94, 0.3477], ["O", 0.9656, 0.2911, 0.8305], ["Sr", 0.5106, 0.4773, 0.599], ["O", 0.4594, 0.6148, 0.6647], ["O", 0.4321, 0.8568, 0.4047], ["Hf", 0.8803, 0.4175, 0.3498], ["O", 0.7165, 0.3072, 0.5558], ["Hf", 0.9019, 0.99, 0.3613], ["O", 0.0958, 0.4825, 0.6176], ["O", 0.9773, 0.6335, 0.4531], ["O", 0.0826, 0.1555, 0.7411], ["O", 0.2059, 0.8867, 0.7327], ["Hf", 0.1849, 0.4592, 0.5476], ["O", 0.9173, 0.1824, 0.3748], ["O", 0.9486, 0.5914, 0.5619], ["Hf", 0.0764, 0.9654, 0.7266], ["Hf", 0.8041, 0.8776, 0.5038], ["Sr", 0.1797, 0.1131, 0.5283], ["O", 0.3914, 0.3662, 0.6949], ["Hf", 0.826, 0.9962, 0.6275], ["O", 0.5219, 0.3536, 0.887], ["O", 0.9438, 0.0262, 0.4452], ["Hf", 0.1775, 0.278, 0.67], ["O", 0.9679, 0.2001, 0.6484], ["O", 0.2753, 0.4495, 0.8197], ["Hf", 0.031, 0.4972, 0.8308], ["Hf", 0.981, 0.1254, 0.8135], ["Hf", 0.8728, 0.307, 0.6098], ["O", 0.3224, 0.7937, 0.642], ["O", 0.6483, 0.9228, 0.6729], ["Hf", 0.3158, 0.9848, 0.6414], ["Hf", 0.8262, 0.5196, 0.7122], ["Sr", 0.6639, 0.103, 0.7449], ["O", 0.3972, 0.6097, 0.5506], ["O", 0.9108, 0.6033, 0.3341], ["O", 0.1885, 0.3866, 0.2368], ["O", 0.5701, 0.7209, 0.7748], ["O", 0.2259, 0.2908, 0.347], ["Hf", 0.6962, 0.501, 0.836], ["O", 0.0124, 0.538, 0.7523], ["Hf", 0.9871, 0.7525, 0.3893], ["Sr", 0.6451, 0.0749, 0.3733], ["O", 0.0181, 0.1031, 0.2904], ["Hf", 0.5984, 0.6992, 0.3875], ["O", 0.0055, 0.6682, 0.6691], ["O", 0.2868, 0.0861, 0.2438], ["O", 0.3172, 0.694, 0.7465], ["O", 0.3643, 0.2808, 0.4606], ["O", 0.5185, 0.485, 0.388], ["Hf", 0.4092, 0.7518, 0.488], ["Hf", 0.5446, 0.3178, 0.4167], ["O", 0.9805, 0.925, 0.7998], ["O", 0.9254, 0.8894, 0.6665], ["O", 0.609, 0.7701, 0.4653], ["O", 0.6654, 0.3586, 0.7651], ["Hf", 0.9281, 0.2073, 0.4625], ["O", 0.4686, 0.1161, 0.695], ["O", 0.1325, 0.8742, 0.5877], ["O", 0.6784, 0.4482, 0.4705], ["Hf", 0.7576, 0.7986, 0.8044], ["O", 0.1163, 0.4859, 0.3491], ["O", 0.4238, 0.0947, 0.5773], ["O", 0.9638, 0.346, 0.5298], ["Hf", 0.3229, 0.9652, 0.4213], ["O", 0.3088, 0.1727, 0.7967], ["O", 0.7917, 0.0016, 0.786], ["Hf", 0.1121, 0.7624, 0.5155], ["Hf", 0.4598, 0.2621, 0.7409], ["O", 0.1911, 0.794, 0.3714], ["O", 0.8796, 0.3561, 0.4316], ["O", 0.9272, 0.0498, 0.5502], ["O", 0.8908, 0.3167, 0.2842], ["O", 0.3258, 0.8842, 0.4978], ["O", 0.7398, 0.5669, 0.6463], ["O", 0.194, 0.6257, 0.5049], ["O", 0.9057, 0.7829, 0.5263], ["Hf", 0.9088, 0.729, 0.6101], ["Hf", 0.5861, 0.0983, 0.5341], ["Hf", 0.2992, 0.831, 0.7943], ["O", 0.8351, 0.9633, 0.8848], ["Hf", 0.8483, 0.4542, 0.4984], ["Hf", 0.2866, 0.683, 0.3505], ["O", 0.7273, 0.0777, 0.4771], ["O", 0.8623, 0.4893, 0.8596], ["O", 0.6991, 0.8919, 0.3457], ["Hf", 0.3075, 0.395, 0.4166], ["O", 0.1346, 0.9136, 0.4563], ["O", 0.3678, 0.6027, 0.4196], ["O", 0.524, 0.8896, 0.5492], ["O", 0.4571, 0.6595, 0.3203], ["O", 0.8106, 0.7702, 0.3995], ["O", 0.7136, 0.6726, 0.8692], ["O", 0.5176, 0.1331, 0.4544], ["O", 0.732, 0.1067, 0.5951], ["O", 0.792, 0.6417, 0.7692], ["O", 0.1526, 0.3331, 0.475], ["O", 0.4975, 0.4451, 0.7938], ["O", 0.4754, 0.9844, 0.8097], ["O", 0.8061, 0.3445, 0.6787], ["Hf", 0.3356, 0.3233, 0.8489], ["O", 0.2405, 0.3271, 0.5888], ["H", 0.2799, 0.8187, 0.2611], ["H", 0.2252, 0.4677, 0.2133], ["H", 0.255, 0.0726, 0.2057], ["H", 0.4894, 0.7094, 0.2855], ["H", 0.7607, 0.9777, 0.8992], ["H", 0.1004, 0.188, 0.9148], ["H", 0.5266, 0.2983, 0.9175], ["H", 0.8591, 0.9204, 0.9156]]}, "structure_after_r2scan": {"lattice_angstrom": [[11.0, 0.0, 0.0], [-5.5, 9.526, 0.0], [0.0, 0.0, 23.975]], "sites_fractional": [["Mo", 0.1585, 0.6778, 0.0602], ["S", 0.8254, 0.3443, 0.9962], ["S", 0.8256, 0.344, 0.127], ["Mo", 0.3255, 0.01, 0.0607], ["S", 0.9907, 0.6764, 0.9954], ["S", 0.993, 0.6771, 0.1264], ["Mo", 0.1585, 0.1776, 0.0609], ["S", 0.8243, 0.8422, 0.9977], ["S", 0.8252, 0.843, 0.127], ["Mo", 0.3247, 0.5106, 0.0607], ["S", 0.9905, 0.1774, 0.9968], ["S", 0.9929, 0.1782, 0.1269], ["Mo", 0.4913, 0.8434, 0.0613], ["S", 0.1575, 0.5101, 0.9953], ["S", 0.1587, 0.5127, 0.1255], ["Mo", 0.4923, 0.3441, 0.0609], ["S", 0.1579, 0.0095, 0.9958], ["S", 0.1579, 0.01, 0.1249], ["Mo", 0.6573, 0.6762, 0.0619], ["S", 0.3255, 0.3442, 0.9953], ["S", 0.3254, 0.3441, 0.1258], ["Mo", 0.8253, 0.0104, 0.062], ["S", 0.4922, 0.6773, 0.996], ["S", 0.4899, 0.6762, 0.1267], ["Mo", 0.6597, 0.1775, 0.0616], ["S", 0.3259, 0.844, 0.9952], ["S", 0.3243, 0.8437, 0.1261], ["Mo", 0.8255, 0.5105, 0.0616], ["S", 0.4934, 0.1767, 0.9965], ["S", 0.492, 0.1771, 0.1261], ["Mo", 0.9915, 0.8424, 0.0612], ["S", 0.6601, 0.5121, 0.9967], ["S", 0.6578, 0.5094, 0.1269], ["Mo", 0.9918, 0.3446, 0.0615], ["S", 0.659, 0.0103, 0.9966], ["S", 0.6581, 0.01, 0.1269], ["O", 0.2149, 0.0934, 0.6633], ["O", 0.1344, 0.1727, 0.8795], ["Hf", 0.2169, 0.1137, 0.3131], ["O", 0.3653, 0.1245, 0.3658], ["O", 0.3124, 0.7468, 0.2718], ["Hf", 0.4041, 0.5495, 0.7471], ["O", 0.1998, 0.4461, 0.7071], ["Hf", 0.5059, 0.7808, 0.6224], ["O", 0.6744, 0.3133, 0.3584], ["O", 0.7095, 0.8036, 0.5844], ["Hf", 0.1623, 0.6104, 0.6854], ["O", 0.1829, 0.6825, 0.8522], ["Hf", 0.0598, 0.3028, 0.2995], ["O", 0.0642, 0.9403, 0.3472], ["O", 0.9653, 0.2876, 0.8316], ["Sr", 0.5119, 0.4745, 0.5979], ["O", 0.4621, 0.6133, 0.664], ["O", 0.4366, 0.857, 0.403], ["Hf", 0.8829, 0.4195, 0.3502], ["O", 0.7198, 0.3055, 0.5556], ["Hf", 0.9044, 0.9873, 0.3608], ["O", 0.0964, 0.4803, 0.6172], ["O", 0.9785, 0.6308, 0.4516], ["O", 0.0892, 0.1568, 0.741], ["O", 0.2076, 0.8824, 0.7321], ["Hf", 0.1859, 0.4576, 0.5471], ["O", 0.9238, 0.1804, 0.375], ["O", 0.9503, 0.591, 0.5608], ["Hf", 0.0809, 0.9651, 0.7265], ["Hf", 0.8041, 0.8775, 0.5046], ["Sr", 0.1784, 0.1101, 0.5271], ["O", 0.3927, 0.364, 0.6939], ["Hf", 0.8273, 0.9939, 0.6282], ["O", 0.5224, 0.3541, 0.8877], ["O", 0.9445, 0.0217, 0.4451], ["Hf", 0.1784, 0.2763, 0.6692], ["O", 0.9683, 0.1971, 0.6494], ["O", 0.2735, 0.4434, 0.8185], ["Hf", 0.0294, 0.4933, 0.8298], ["Hf", 0.9827, 0.1239, 0.8116], ["Hf", 0.8743, 0.3041, 0.6097], ["O", 0.3235, 0.7903, 0.6417], ["O", 0.6482, 0.9208, 0.6724], ["Hf", 0.3167, 0.981, 0.6411], ["Hf", 0.8271, 0.5175, 0.7107], ["Sr", 0.6639, 0.1008, 0.7443], ["O", 0.3989, 0.6069, 0.5495], ["O", 0.9164, 0.6052, 0.3323], ["O", 0.181, 0.3881, 0.2337], ["O", 0.5709, 0.7182, 0.7742], ["O", 0.2292, 0.2921, 0.3458], ["Hf", 0.6967, 0.4993, 0.8348], ["O", 0.0115, 0.5349, 0.7515], ["Hf", 0.9907, 0.7524, 0.3884], ["Sr", 0.6514, 0.078, 0.3739], ["O", 0.0211, 0.1025, 0.2896], ["Hf", 0.6013, 0.6994, 0.3866], ["O", 0.0065, 0.6667, 0.6683], ["O", 0.2928, 0.0916, 0.2434], ["O", 0.3171, 0.6905, 0.7467], ["O", 0.3635, 0.2776, 0.4596], ["O", 0.5195, 0.4841, 0.3884], ["Hf", 0.411, 0.7496, 0.4875], ["Hf", 0.5471, 0.3184, 0.4175], ["O", 0.9832, 0.9248, 0.7996], ["O", 0.929, 0.889, 0.6667], ["O", 0.6113, 0.769, 0.4643], ["O", 0.6658, 0.3571, 0.7645], ["Hf", 0.9318, 0.2055, 0.4625], ["O", 0.4691, 0.1123, 0.6951], ["O", 0.1353, 0.8721, 0.5868], ["O", 0.6792, 0.4465, 0.4721], ["Hf", 0.759, 0.796, 0.8024], ["O", 0.1171, 0.4829, 0.3494], ["O", 0.4272, 0.0897, 0.5776], ["O", 0.9654, 0.3441, 0.5296], ["Hf", 0.3271, 0.9645, 0.4205], ["O", 0.3098, 0.1675, 0.7957], ["O", 0.7969, 0.0012, 0.7816], ["Hf", 0.114, 0.7614, 0.5144], ["Hf", 0.4607, 0.26, 0.7394], ["O", 0.195, 0.7932, 0.37], ["O", 0.8806, 0.3521, 0.4312], ["O", 0.9287, 0.0502, 0.5506], ["O", 0.8883, 0.3122, 0.2859], ["O", 0.3278, 0.8816, 0.4963], ["O", 0.7412, 0.5659, 0.6453], ["O", 0.1952, 0.6238, 0.5045], ["O", 0.9098, 0.7854, 0.5257], ["Hf", 0.9112, 0.7283, 0.6094], ["Hf", 0.5906, 0.0967, 0.534], ["Hf", 0.299, 0.8266, 0.7948], ["O", 0.8192, 0.9605, 0.8822], ["Hf", 0.8508, 0.4523, 0.498], ["Hf", 0.2876, 0.6805, 0.3509], ["O", 0.7307, 0.0747, 0.4769], ["O", 0.8607, 0.4848, 0.8595], ["O", 0.702, 0.893, 0.3452], ["Hf", 0.3093, 0.3942, 0.4159], ["O", 0.1374, 0.9119, 0.4547], ["O", 0.3685, 0.6018, 0.4187], ["O", 0.5256, 0.8871, 0.5486], ["O", 0.4592, 0.6581, 0.3194], ["O", 0.8121, 0.7672, 0.3963], ["O", 0.7158, 0.672, 0.8682], ["O", 0.5211, 0.1325, 0.4542], ["O", 0.7335, 0.1036, 0.5949], ["O", 0.792, 0.6392, 0.7682], ["O", 0.1548, 0.3322, 0.4746], ["O", 0.4972, 0.4417, 0.793], ["O", 0.4766, 0.9769, 0.811], ["O", 0.8054, 0.3417, 0.678], ["Hf", 0.3359, 0.3195, 0.8472], ["O", 0.2408, 0.3246, 0.5881], ["H", 0.2717, 0.8022, 0.2598], ["H", 0.2428, 0.4868, 0.2273], ["H", 0.2504, 0.0658, 0.207], ["H", 0.4929, 0.7118, 0.2854], ["H", 0.7414, 0.9767, 0.8889], ["H", 0.099, 0.1968, 0.9121], ["H", 0.5264, 0.2902, 0.9143], ["H", 0.8272, 0.9115, 0.9149]]}, "definitions": "The barrier for holes is the channel's valence edge less the insulator's, and that for electrons is the insulator's conduction edge less the channel's. By our own rule, the glass's valence edge passes over one filled level for every 20 anions, which in oxides usually puts it 0.2 to 0.7 eV under the highest, and with nitrogen can put it further. Its conduction edge passes over up to as many empty levels that are spread over fewer than ten atoms.", "run_times": ["r²SCAN and HSE06 on the channel in our DFT code, 2 runs (3 to 12 atoms): 8 to 30 s each on 16 vCPUs (AMD EPYC, Intel Xeon).", "melt, quench and vibrations of the glass with PET-MAD, 6 runs (99 atoms): 795 to 2,281 s each on 4 vCPUs (AMD EPYC, Intel Xeon).", "r²SCAN relaxation of the glass in our DFT code, 6 runs (99 atoms): 167 to 501 s each on 16 vCPUs (AMD EPYC, Intel Xeon).", "levels of the glass in our DFT code, once with HSE06 and twice with dielectric-dependent PBE0, 6 runs (99 atoms): 521 to 1,054 s each on 16 vCPUs (AMD EPYC).", "melt and quench of the film with PET-MAD, 16 runs (122 atoms): 1,901 to 2,333 s each on 4 vCPUs (AMD EPYC).", "relaxation of the sheet on the film with PET-MAD and D3, 16 runs (158 atoms): 383 to 559 s each on 4 vCPUs (AMD EPYC).", "r²SCAN+rVV10 relaxation of the stack in our DFT code, 15 runs (158 atoms): 84 to 326 s each on 16 vCPUs (AMD EPYC, Intel Xeon).", "r²SCAN+rVV10 relaxation of the stack in our DFT code, with no result as it stopped with an error, 2 runs: 316 to 386 s each on 16 vCPUs (AMD EPYC, Intel Xeon)."]}